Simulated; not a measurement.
{"formula": "Sc3FeGa3", "space_group": "C2/m", "property": "magnetic ground state among collinear orders", "method": {"name": "r²SCAN", "program": "dft", "known_error": "On metals of V to Ni other than oxides and halides in our tests, it told rightly whether a magnet has a net moment or is an antiferromagnet in 82 of 96, made strong magnets' net moments 14% too large on average, and gave moments to 13 of 22 that have no magnetic order. Its competing phases and elements may have used any of our builds. Put on one zero, their energies agreed within 0.13 meV per atom in nine of ten, but about one magnetic run in fifty ended in another state."}, "notes": ["The moments are spins alone, and a site's is that within a sphere whose radius is about 0.4 of its atom's shortest bond.", "A label such as Sc1 counts that element's sites, in the structure's order.", "r²SCAN puts the magnetic metals Cr, Fe and Co too low in energy beside many of their compounds, so one that has been made can seem unstable, most of all where that element is among its competing phases.", "Plain r²SCAN's moments in the antiferromagnetic metals that we tested were about right where the measured ones are large, but 1 to 2 μB too high where those are about 2 μB or less. Plain r²SCAN also gives moments, small or large, to many metals that have no magnetic order."], "caution": "Some of these results are doubtful; see the notes after them.", "values": {"magnetic_order": "antiferromagnetic", "kind_of_order_is_decided_in_this_method": true, "net_moment_μB_per_formula_unit": 0.0, "site_moments_μB": {"Sc1": [0.09, -0.09], "Fe": [2.64, -2.64]}, "list_of_orders": [{"order": "spins opposed in all of the Fe–Fe pairs at 3.37 Å, all at 5.11 Å and none at 10.02 Å", "energy_meV_per_magnetic_atom": -10.4}, {"order": "the ground state's order (spins opposed in half of the Fe–Fe pairs at 3.37 Å, none at 5.11 Å and none at 10.02 Å)", "energy_meV_per_magnetic_atom": -9.1}, {"order": "spins opposed in all of the Fe–Fe pairs at 3.37 Å, all at 5.11 Å and all at 10.02 Å", "energy_meV_per_magnetic_atom": -7.9}, {"order": "spins opposed in half of the Fe–Fe pairs at 3.37 Å, none at 5.11 Å and all at 10.02 Å", "energy_meV_per_magnetic_atom": -4.2}, {"order": "parallel spins", "energy_meV_per_magnetic_atom": 0}]}, "structure": {"cell": {"a": 10.161, "b": 4.119, "c": 13.234, "beta": 109.76}, "sites": [["Sc", "4i", 0.0296, 0, 0.3834], ["Sc", "4i", 0.1023, 0, 0.9226], ["Sc", "4i", 0.2384, 0, 0.2302], ["Fe", "4i", 0.259, 0, 0.6036], ["Ga", "4i", 0.3645, 0, 0.4548], ["Ga", "4i", 0.3843, 0, 0.924], ["Ga", "4i", 0.4719, 0, 0.7661]], "relaxed_in": "r²SCAN", "starting_structure": "a calculated one from the Alexandria database"}, "ground_state": {"method": "r²SCAN", "program": "dft", "energy_above_hull_meV_per_atom": 54}, "notes_on_the_results": {"notes": ["By their coarse meshes of k-points, the list's energies can be several meV off.", "Spins are opposed in half of the Fe–Fe pairs at 3.39 Å and in all at 4.12 Å. The spins form (1 1 −1) layers 1.2 to 2.6 Å apart, two up and two down.", "This is the lowest state found from 18 collinear starts. The list's distances and energies, per Fe, are from rougher runs with fewer k-points, on the structure relaxed from parallel spins. With the two compared states relaxed and with the full k-points, this state lies 17.0 meV per Fe below parallel spins. The order that is lowest in the list has no final run to set against this one, so the pattern of the opposed spins is in doubt. The list leaves out further states, from −2.5 up.", "In its magnetic order, a distortion shifts atoms by up to 0.01 Å, which is averaged out in the structure that is given."]}}